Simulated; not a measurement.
{"property": "adsorption energy", "adsorbate": "SiF4", "adsorbate_name": "silicon tetrafluoride", "adsorbate_formula": "F4Si", "surface": "α-cristobalite SiO₂(101) with 4.9 single silanols per nm²", "series": ["Adsorption of SiFx on α-cristobalite SiO₂(101) with 4.9 single silanols per nm², changing the number of F", "Adsorption of the compounds SiX4 on α-cristobalite SiO₂(101) with 4.9 single silanols per nm², changing the ligands", "Adsorption of the compounds MF4 on α-cristobalite SiO₂(101) with 4.9 single silanols per nm², changing the central atom M", "Adsorption of SiF4 on hydroxylated crystalline oxides, changing the oxide", "Adsorption of SiF4 on hydroxylated SiO₂, changing its form and face", "Adsorption of SiF4 on the metals, nitrides and oxides that meet in selective deposition, changing the surface", "Adsorption of SiF4 on α-cristobalite SiO₂(101), changing how the surface is ended"], "definition": "The energy of the slab with one adsorbate, less those of the relaxed clean slab and the free adsorbate, so that a negative one means binding. It has no zero-point, thermal or spin–orbit term.", "method": "Plane-wave PAW DFT, with a dipole correction and Gaussian smearing of 0.01 eV, extrapolated to none. r²SCAN+rVV10 relaxed the slabs at a cutoff of 570 eV with the Γ point. rev-vdW-DF2, RPBE-D3, HSE06-D3 and ωB97M-V are self-consistent single points on those structures, at 510 eV (570 for ωB97M-V). D3 is the dftd3 library's, with zero damping for RPBE and Becke–Johnson damping for HSE06. The free adsorbate is in a box, at Γ. The DFT code's cutoffs are the middle of a smooth edge, and its single points have its search for lower electronic states. The slab's runs have no spin, and that with the adsorbate was tested for a magnetic state.", "slab": "The slab was cut from the bulk crystal, with two sheets of tetrahedra. Its lowest layers are held at the bulk's places, and their cut bonds are capped with H. Its top was annealed with the learned potential PET-MAD-S 1.6, and r²SCAN+rVV10 then chose among several forms. Its cell has 64 O, 32 Si and 16 H, and one adsorbate on one side, which is 0.61 per nm².", "search": "The learned potential PET-MAD with D3 and another learned potential proposed poses from 208 starts and 48 further moves. DFT took a few steps in 10 trials, and went on to relax 4. The search was for the whole molecule, and didn't look for its reactions, whose products may lie much lower. Starts were put in contact, so a barrier may lie between the gas and a structure here.", "known_errors": "Against 14 measured energies of small molecules on hydroxylated silica, r²SCAN+rVV10 failed our check. It missed them by 0.51 eV on average (95% of their mean), mostly binding too strongly, and changes between like cases by 0.30 eV (326%). The other methods' errors in the energies were 83% in rev-vdW-DF2, 78% in RPBE-D3, 101% in HSE06-D3 and 93% in ωB97M-V. All but one of those cases set a powder against the best site of a small patch of glass, which has deep hollows and strained Si. They leave out additions across a Si–O bond, by a rule made after the first results. On quartz, the one crystal, r²SCAN+rVV10's error was 5%. None of those adsorbates had F or Si. In 76 adsorptions of molecules on silicon and, less often, its oxide and nitride, mostly weak ones, the mean differences from our values corrected to CCSD(T) were 8% (0.05 eV) for r²SCAN+rVV10, 10% for rev-vdW-DF2, 12% for ωB97M-V, 15% for RPBE-D3 and 17% for HSE06-D3. In 70 random cases, two searches that were at least as thorough as this one differed by over 0.05 eV in five (by up to 1.2 eV, or about 50%), and in a sixth only one of them found a minimum with the molecule whole. So a lower structure is missed in a few per cent or more. In 25 cases, 1.3 to 2 times the area moved the energy by 0.02 eV on average (1%), and 0.19 at most. In 27 cases on nine crystalline faces, a slab half as thick again moved it by 0.01 eV on average (1%) and 0.08 at most, but on rutile TiO₂(110) the thickness moved it by up to 0.3 eV (12%).", "adsorption_energy_eV": {"r²SCAN+rVV10": -0.36, "rev-vdW-DF2": -0.25, "RPBE-D3": -0.22, "HSE06-D3": -0.33, "ωB97M-V": -0.34}, "agreement": "The 5 functionals agree on the sign. They span 0.14 eV, or 39% of r²SCAN+rVV10's value.", "in_r²SCAN+rVV10": {"geometry": {"about": "A bond here is a distance within 0.4 Å of the sum of two covalent radii, or 0.3 Å with H.", "binding": "No atom of it is within bonding distance of the surface, and it has no ordinary hydrogen bond.", "pair_that_comes_nearest_to_a_bond_ang": {"adsorbate Si to surface O": 3.0}, "height_of_its_lowest_F_over_the_outermost_O_ang": 0.69, "its_most_changed_bonds_free_and_adsorbed_ang": {"Si–F": [[1.559, 1.563], [1.559, 1.562], [1.559, 1.561], [1.559, 1.561]]}, "largest_move_in_the_slab_but_for_H_ang": {"O": 0.1}, "shortest_distance_to_its_periodic_images_ang": 10.32}, "parts_of_the_energy_eV": {"straining_the_slab": 0.01, "straining_the_adsorbate": 0.01, "joining_the_two_in_those_shapes": -0.38}, "rVV10's_term_within_the_whole_eV": -0.17, "bader_charges_e": {"net_on_the_adsorbate's_atoms": -0.02}, "dipole_of_the_free_adsorbate_debye": 0.0, "shift_of_the_vacuum_level_on_adsorption_eV": 0.02, "vibrations": {"about": "Harmonic and unscaled. The slab is fixed. Modes against the surface are rough, and those under 100 cm⁻¹ aren't listed.", "free_per_cm": [1028, 1026, 1025, 790, 381, 380, 380, 260, 259], "adsorbed_per_cm": [1022, 1018, 1004, 783, 382, 377, 368, 265, 262], "change_of_zero_point_energy_on_adsorption_eV": 0.02}, "other_relaxed_structures": [{"binding": "No atom of it is within bonding distance of the surface. It accepts 1 hydrogen bond.", "energy_from_the_same_zero_eV": -0.35}], "structure": {"about": "In Å, from the slab's nearest atom, with z along the outward normal.", "cell_ang": [[12.857, 0.0, 0.0], [-2.052, 12.692, 0.0], [0.0, 0.0, 25.0]], "adsorbate": ["Si -2.09 -0.94 1.94", "F -0.82 -0.57 2.76", "F -2.61 0.31 1.16", "F -1.80 -2.14 0.99", "F -3.21 -1.38 2.95"], "nearest_atoms_of_the_slab": ["O 0.00 0.00 0.00", "H -2.83 3.11 0.35", "O -1.76 -0.98 -1.75", "O -3.11 1.21 -1.67", "H 0.91 -0.02 0.33", "O -4.28 -1.14 -1.04", "O -0.55 -4.32 -1.04", "Si -3.23 -0.37 -2.00", "Si -0.22 -0.61 -1.50", "O -3.71 3.23 -0.03", "O 0.62 -1.98 -1.65", "O -3.15 -4.45 -1.48", "H 0.02 2.76 0.57", "Si -3.95 2.57 -1.50", "Si -1.83 -5.31 -1.13"]}}, "orbital_levels_from_the_vacuum_eV": {"about": "A thin slab's edges differ from a thick crystal's, and may be those of either face. An empty level within 1.2 eV of the vacuum is left out.", "r²SCAN+rVV10": {"clean_slab_over_the_whole_zone": {"highest_filled": -8.31, "lowest_empty": -1.59}, "free_adsorbate": {"highest_filled": -11.15}, "with_the_adsorbate_on_the_mesh": {"highest_filled": -8.32, "lowest_empty": -1.65, "shares_of_those_on_the_adsorbate": [0.0, 0.07]}}, "HSE06": {"clean_slab_over_the_whole_zone": {"highest_filled": -9.17, "lowest_empty": -1.4}, "free_adsorbate": {"highest_filled": -12.4}, "with_the_adsorbate_on_the_mesh": {"highest_filled": -9.19, "lowest_empty": -1.48, "shares_of_those_on_the_adsorbate": [0.0, 0.12]}}}, "runs_below": "They are those on the slab with its adsorbate, and any that ran out of memory. The references' had like inputs, and are left out with their warnings. The first steps were stopped after six on purpose, which the DFT code can call a failure.", "run_times": ["relaxations with a learned potential, and not DFT (117 atoms): 7 s on one shared H100.", "search for poses with the learned potential PET-MAD-S 1.6.0 and D3 (117 atoms): 2,039 s on 16 vCPUs (AMD EPYC).", "r²SCAN+rVV10 first steps from several poses in the DFT code, 3 runs (117 atoms): 146 to 284 s each on 8 vCPUs (AMD EPYC).", "r²SCAN+rVV10 relaxation, 4 runs (117 atoms): 33 to 136 s each on 8 vCPUs (AMD EPYC).", "r²SCAN+rVV10 forces at displaced structures, for vibrations, in the DFT code (117 atoms): 822 s on 8 vCPUs (AMD EPYC).", "r²SCAN+rVV10 single point, 2 runs (117 atoms): 107 to 162 s each on 8 vCPUs (AMD EPYC).", "rev-vdW-DF2 and RPBE single points (117 atoms): 59 s on 8 vCPUs (AMD EPYC).", "HSE06 single point (117 atoms): 11 s on one H200.", "ωB97M-V single point (117 atoms): 18 s on one H200."]}